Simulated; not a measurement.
{"material": "amorphous Al₇₈La₂₂ oxide", "nominal_atomic_percent": {"Al": 31.2, "La": 8.8, "O": 60.0}, "how_its_cells_were_made": "The learned potential PET-MAD-S 1.6 cooled 6 melts of about 100 atoms (starting temperature 3400 to 4200 K) at 74 to 92 K/ps, with its pressure corrected to DFT's, to 45% of their starting temperature, and then to 300 K in a few ps. VASP, in r²SCAN+rVV10 without spin, then relaxed each glass's atoms and volume at 0 K. Springs kept the hot anions from pairing. So fast a quench leaves more disorder than a real glass has, and the composition may really crystallise or unmix.", "cell": "Number 5 of 6. One cell's values scatter about the glass's.", "atoms_in_the_cell": {"Al": 31, "La": 9, "O": 60}, "structure": {"method": "A learned potential's quench, last relaxed in r²SCAN+rVV10 by our DFT code.", "cubic_cell_side_angstrom": 10.805, "positions_angstrom": {"Al": [[7.26, 7.71, 5.06], [1.06, 4.7, 10.26], [3.36, 10.25, 8.8], [6.99, 3.71, 8.58], [2.32, 8.7, 3.16], [7.75, 0.73, 8.55], [8.94, 5.43, 10.52], [0.09, 6.83, 7.79], [7.71, 4.45, 2.44], [1.31, 6.36, 1.98], [6.05, 9.46, 10.04], [2.89, 4.97, 5.2], [5.57, 8.42, 7.66], [2.71, 7.96, 6.22], [2.64, 0.3, 5.18], [3.6, 10.41, 1.04], [9.55, 4.12, 7.67], [8.54, 1.38, 2.95], [10.73, 8.93, 1.11], [8.74, 1.86, 5.89], [0.5, 0.25, 3.29], [9.0, 8.73, 9.55], [7.02, 4.55, 5.61], [7.65, 9.16, 2.09], [10.09, 8.49, 3.85], [0.76, 2.59, 6.21], [4.6, 5.61, 7.61], [4.72, 4.69, 10.63], [6.74, 6.91, 10.8], [2.88, 2.07, 10.38], [5.19, 3.29, 3.66]], "La": [[4.9, 6.56, 3.07], [10.4, 5.49, 4.68], [5.77, 10.69, 4.07], [2.84, 7.21, 10.22], [10.08, 2.0, 0.08], [4.46, 2.34, 7.09], [0.15, 9.97, 6.85], [6.19, 1.96, 0.73], [2.18, 3.08, 2.38]], "O": [[9.01, 7.64, 4.91], [0.99, 5.97, 9.04], [1.94, 1.1, 3.79], [2.48, 9.32, 4.92], [6.22, 3.96, 10.13], [10.29, 4.5, 0.21], [3.99, 3.19, 0.39], [5.97, 4.36, 2.53], [2.21, 5.29, 0.67], [0.79, 4.89, 2.8], [0.68, 7.48, 3.48], [3.83, 9.66, 2.62], [0.03, 3.0, 7.76], [3.69, 4.25, 3.77], [5.15, 6.24, 0.62], [8.15, 1.51, 10.07], [4.19, 7.34, 7.26], [1.73, 1.12, 6.46], [2.59, 1.05, 0.95], [6.21, 4.84, 7.44], [8.89, 0.67, 7.22], [2.86, 7.29, 2.18], [10.27, 2.16, 5.14], [5.91, 7.72, 9.32], [2.44, 9.37, 7.59], [1.43, 4.02, 5.39], [6.82, 8.56, 0.69], [8.45, 7.06, 9.99], [2.99, 9.52, 10.4], [10.51, 10.06, 4.52], [3.33, 1.21, 8.95], [3.68, 4.5, 6.66], [8.58, 4.33, 9.11], [8.24, 3.48, 6.6], [7.81, 1.24, 4.53], [6.74, 8.44, 3.47], [5.02, 1.77, 2.86], [6.5, 8.75, 6.24], [8.26, 4.63, 4.1], [6.41, 6.17, 5.09], [9.85, 5.67, 7.02], [1.04, 7.45, 6.47], [9.34, 8.72, 2.26], [4.28, 0.65, 5.6], [9.99, 9.78, 10.59], [1.41, 2.97, 10.27], [7.52, 0.1, 2.2], [0.6, 7.39, 0.69], [5.87, 3.26, 5.23], [1.09, 9.73, 2.22], [7.83, 5.64, 1.09], [6.52, 1.99, 8.15], [8.19, 2.81, 1.92], [3.95, 5.3, 9.19], [10.21, 1.2, 2.35], [5.06, 9.9, 8.48], [5.23, 10.67, 0.28], [3.15, 6.69, 4.92], [7.6, 9.84, 9.16], [10.06, 8.33, 8.23]]}}, "density": {"method": "The volume that VASP's r²SCAN+rVV10 gave after the learned potential's quench.", "known_error": "It was 4% from the measured density (root mean square) in 45 oxide glasses and dense films.", "g_per_cm3": 4.01}, "thermal_conductivity": {"method": "Calculated by the harmonic theory of Allen and Feldman, in r²SCAN+rVV10 without spin, by our plane-wave PAW DFT code. That relaxed the cell's atoms again at its volume, to 0.003 eV/Å, and found its force constants by perturbation theory, at 500 eV and Γ. They were interpolated to 4×4×4 wavevectors, with the long-ranged forces of the Born charges. A mode's diffusivity sums its couplings to the others by the heat flux, and we gave that sum's delta function a Gaussian's standard deviation of 1.3 meV, which is four spacings of the lower half of the modes. The modes have Bose–Einstein statistics, and the structure is frozen at every temperature. Anharmonicity, the long free paths of sound waves, any electrons' heat and a film's interfaces are left out.", "known_error": "It usually reads low, and it failed its check on films. For about 55 bulk oxide glasses at room temperature, it gave a median 0.8 of the measured value, and 0.65 to 1.1 for eight in ten. About a quarter of those were measured as diffusivities, which we multiplied by our own heat capacities. For 19 oxide and nitride films the median was 0.8 too, but that range was 0.5 to 1.6, and it predicted the changes between one laboratory's films no better than assuming none. In–Zn and In–Ga–Zn oxides read 0.45 to 0.75, and no oxide of Hf or Zr could be checked. Other temperatures are nearly unchecked, and the cold values can be much lower still, as Si₃N₄'s was at 100 K.", "cautions": ["Some of these results are doubtful; see the notes after them."], "at_300_k_w_per_m_k": 1.0, "along_x_y_and_z_at_300_k_w_per_m_k": [0.939, 1.05, 1.02], "by_temperature_w_per_m_k": {"100 K": 0.443, "150 K": 0.652, "200 K": 0.806, "250 K": 0.92, "300 K": 1.0, "400 K": 1.11, "500 K": 1.17, "600 K": 1.21}, "notes_on_the_results": {"cautions": ["In this cell, some interpolated modes away from Γ are imaginary, and are left out."]}}, "dielectric_response": {"method": "Perturbation theory in r²SCAN+rVV10 by our DFT code, on a shifted 2×2×2 mesh, with the ions' part from the harmonic modes at Γ. One soft mode can dominate that part in a cell.", "known_error": "These weren't themselves checked against measurements. In 356 oxide cells both constants were a median 2% above those of a method in VASP, whose static constant erred by about 25% against measured oxides. That one was 1.6 to 1.8 times too high for five of nine films with much La or Zr, and only 0.4 to 0.6 of the four highest measured constants, those of Nb₂O₅, SrTa₂O₆, LaLuO₃ and a bismuth borate.", "electronic_dielectric_constant": 3.13, "static_dielectric_constant": 11.9, "mean_born_charges_e": {"Al": 2.69, "La": 3.97, "O": -1.98}}, "run_times": ["r²SCAN+rVV10 relaxation, perturbation theory with a field and Allen–Feldman sums in our DFT code (100 atoms): 466 s on 16 vCPUs (AMD EPYC)."]}